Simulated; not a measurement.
{"formula": "SrSiN2", "space_group": "I-42d", "property": "effective masses", "method": {"name": "r²SCAN without spin–orbit coupling or phonons, as the bare bands' conductivity masses, averaged over each edge's carriers at 300 K", "program": "The DFT code and BoltzTraP2 26.3.1", "known_error": "In our tests against HSE06 with spin–orbit coupling, r²SCAN's mean masses were 8% off for the electrons of 12 semiconductors and 13% off for the holes of nine, which were mostly too light."}, "notes": ["A carrier's mass is the harmonic mean over directions.", "The distance to the next band is the least at one k-point, among the states within 0.1 eV of the edge.", "Coordinates of k are in the reciprocal axes of the conventional cell.", "The remaining notes are on the crystal's structure and ground state.", "The gap in r²SCAN is typically 20 to 30% too narrow, by our tests."], "structure": {"cell": {"a": 5.415, "c": 7.164}, "sites": [["Sr", "4a", 0, 0, 0], ["Si", "4b", 0, 0, 0.5], ["N", "8d", 0.3774, 0.25, 0.125]], "relaxed_in": "r²SCAN", "starting_structure": "a calculated one from the Alexandria database"}, "values": {"electron_mass_mₑ": 1.3, "electron_masses_by_direction_mₑ": {"in the ab plane": 1.5, "along c": 1.1}, "electron_density_of_states_mass_mₑ": 4.8, "effective_density_of_conduction_states_at_300_K_per_cm3": 2.6e+20, "conduction_bottom_at": "near k = (0.33, 0.33, 0.5)", "distance_to_the_next_conduction_band_eV": 0.2, "hole_mass_mₑ": 1.4, "hole_masses_by_direction_mₑ": {"in the ab plane": 1.1, "along c": 3.0}, "hole_density_of_states_mass_mₑ": 3.0, "effective_density_of_valence_states_at_300_K_per_cm3": 1.3e+20, "valence_top_at": "Γ", "distance_to_the_next_valence_band_eV": 0.0}, "ground_state": {"method": "r²SCAN", "program": "dft", "energy_above_hull_meV_per_atom": 58, "magnetic_order": "none"}, "notes_on_the_results": {"notes": ["Two bands meet at the valence top, to within 5 meV.", "The remaining notes are on the crystal's structure and ground state.", "The crystal lies 58 meV per atom above another structure of this formula, a measured one (COD 4343851) in space group P2_1/c."]}, "run_times": {"this_property": ["r²SCAN single point with band energies, 5 runs (8 atoms, 5×5×5 k-mesh): from 6 s (bands at 1 k-point) to 18 s (bands at 277 k-points) on 4 vCPUs (AMD EPYC), summing to 57 s.", "r²SCAN single point with band energies, 2 runs (8 atoms, 5×5×5 k-mesh, bands at 320 k-points): 8 s each on 16 vCPUs (AMD EPYC).", "BoltzTraP2, band interpolation and Boltzmann transport (8 atoms, 4 bands, 572 irreducible k-points): 33 s on 4 vCPUs (AMD EPYC).", "Together these used 10 vCPU-minutes."]}}